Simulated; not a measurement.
{"fragment": "Ti(NH3)Br4", "formula": "TiH3NBr4", "face": "TiN(100)", "about": "Part of a network of reactions for the thermal atomic layer deposition of TiN on itself. The slab was cut from the crystal at rev-vdW-DF2's lattice (a = 4.230 Å), and is 6.4 Å thick, with its lowest 50% of atoms held and N and Ti outermost. In rev-vdW-DF2 it had the lowest surface energy of 6 endings with the film's own formula, of 6 low-index faces that aren't polar, each in its smallest cell. In rev-vdW-DF2's tests of this slab with Cl, CO and an adatom, a finer k-mesh than the energies' moved an energy of adsorption by up to 0.03 eV (1.4%), a wider cell (where the site was the same) by 0.010 eV (0.5%), and more held layers by 0.12 eV (6.2%), where the percentages are of those energies' mean size. Its low work function can bring the program's warning of density in the vacuum, but 7.5 Å more vacuum moved the energies of NH₃, NH₂ and Br by under 0.001 eV (0.1% of their binding). Vibrations are taken on a rigid slab, so by the reduced mass the stretch of a bond to one of its N, other than H's, can be a quarter or more too low.", "method": "Plane-wave PAW DFT. rev-vdW-DF2 made the structures and vibrations, from starts that learned potentials proposed, and r²SCAN+rVV10, optB88-vdW and RPBE are single points on those structures. optB88-vdW is close kin to rev-vdW-DF2, so their agreement shows little, and RPBE has no dispersion, so it binds large fragments too weakly. A star marks what is adsorbed. Each fragment is alone in its cell on a clean face, where a film that grows is crowded and rough. Energies are electronic, with no zero-point energy unless they say so. The slab is Ti48N48, with its lowest 48 atoms held, in a cell of 1.07 nm² by 25 Å, with a dipole correction. Its k-mesh is 2×2 shifted for structures and 3×3 for energies, which are extrapolated from a Gaussian smearing of 0.2 eV. Each energy had a search for lower electronic states. rev-vdW-DF2's also tested for a magnet, and the other methods have spin only where it found one. Free molecules and solids were relaxed in rev-vdW-DF2 too, in cells and meshes of their own, and each method has one cutoff for them and the slab. Atoms count as bonded within 1.22 times the sum of their covalent radii plus 0.1 Å, and hollows of different stacking aren't told apart. Wavenumbers are with the slab held still, so by the reduced mass the stretch of a bond to one of its atoms is too low, by up to about half where that atom is much the lighter.", "search": "The learned potential PET-MAD relaxed 112 starts, which were made by docking it at random sites. It then tried 96 changes to the lowest. Another learned potential relaxed 144 more starts. DFT relaxed 2 of the proposed structures.", "known_errors": ["Against 9 binding energies of H, O and small molecules on Ru, Rh and Ir, derived from measurements, the mean absolute error was 0.33 eV (29% of the mean size) in rev-vdW-DF2, 0.49 (43%) in r²SCAN+rVV10, 0.33 (29%) in optB88-vdW and 0.29 (25%) in RPBE. In rev-vdW-DF2, all of them were too strong. RPBE's error is mostly that of NH₃ and two alkanes, which it binds too weakly or not at all. In rev-vdW-DF2, 7 differences between them of over 0.2 eV (0.61 on average) were 25% off, and 100% had the right sign. So rev-vdW-DF2 missed our pass mark (0.2 eV and 25%, with differences under 50% off and 85% right in sign). Trends between faces are barely tested. No measured case had a halogen, a precursor or a large ligand, or was on Mo or a compound.", "In all 26 whole reactions that were checked against tabulated enthalpies (of metal halides, carbonyls and RuO₄), all four methods put the way from the gaseous precursor to the film too far uphill, by a mean 1.6 to 1.9 eV a molecule (47% to 57% of the mean size). Their spread doesn't show this error, and how it's shared among the steps is unknown.", "A random 75 early fragments were searched again, about three times as hard and from another seed. In rev-vdW-DF2 that found a state over 0.1 eV lower (3% of a mean formation energy) in 6 of them, by at most 0.8 eV. The larger ones among them had had about 50 to 65 starts on PET-MAD, where later ones have 112."], "first_starts_that_became_something_else_on_PET-MAD": {"Ti(NH3)Br3* + Br*": 8, "Ti(NH3)Br2* + 2 Br*": 1}, "formation_energy_eV": {"reaction": "Ti(solid) + 4 HBr(g) + NH3(g) → Ti(NH3)Br4* + 2 H2(g)", "rev-vdW-DF2": -9.56, "r²SCAN+rVV10": -10.59, "optB88-vdW": -10.04, "RPBE": -7.18, "range": "3.41 eV, 36% of their mean size (1.03 eV without RPBE)", "signs": "agree"}, "in_rev-vdW-DF2": {"bonded": "Ti to 1 N and 4 Ti; Br to 1 Ti (×4)", "bonds_to_the_slab_Å": {"Ti1–N(s)": [2.07], "Ti1–Ti(s)": [3.1, 3.1, 3.11, 3.11], "Br2–Ti(s)": [2.65], "Br3–Ti(s)": [2.65], "Br4–Ti(s)": [2.65], "Br5–Ti(s)": [2.65]}, "own_bonds_Å": {"Ti1–Br2": 2.58, "Ti1–Br3": 2.58, "Ti1–Br4": 2.58, "Ti1–Br5": 2.59, "Ti1–N6": 2.31, "N6–H7": 1.02, "N6–H8": 1.02, "N6–H9": 1.02}, "bader_charge_e": -0.8, "bader_charges_e": {"Ti1": 1.63, "Br2": -0.62, "Br3": -0.62, "Br4": -0.62, "Br5": -0.62, "N6": -1.05, "H7": 0.37, "H8": 0.38, "H9": 0.38}, "work_function_eV": {"clean": 3.17, "with_it": 3.41}, "d_band_centre_of_the_bonded_atoms_when_clean_eV": 0.79, "moment_of_the_cell_μB": 0.2, "largest_move_of_a_slab_atom_Å": 0.21, "wavenumbers_cm-1": "45 45 52 53 93 94 97 121 122 125 129 141 148 177 187 235 245 246 340 568 571 1153 1588 1601 3344 3460 3466", "poses_and_their_eV_above_it_on_the_structures_mesh": [["Ti to 1 N and 4 Ti; Br to 1 Ti (×4)", 0.0], ["Ti to 1 N and 4 Ti; Br to 1 Ti (×3); N to 1 Ti", 1.03]], "structure_Å": "Ti1 0.00 0.00 2.21; Br2 -2.51 -0.49 2.61; Br3 2.50 0.51 2.61; Br4 0.50 -2.50 2.61; Br5 -0.50 2.50 2.61; N6 0.02 -0.04 4.52; H7 -0.08 0.90 4.90; H8 0.90 -0.44 4.86; H9 -0.75 -0.61 4.88; Ti(s) -0.43 2.13 -0.01; Ti(s) 2.13 0.43 -0.01; Ti(s) -2.13 -0.42 -0.01; Ti(s) 0.42 -2.13 -0.01; N(s) 0.00 0.00 0.14"}, "run_times": ["a search for a fragment's poses with the learned potential PET-MAD (105 atoms): 713 s on 16 vCPUs (Intel Xeon).", "relaxations with a learned potential, and not DFT (105 atoms): 23 s on one shared H100.", "rev-vdW-DF2 relaxation of a slab, 3 runs (96 to 105 atoms): 72 to 338 s each on 16 vCPUs (AMD EPYC, Intel Xeon).", "rev-vdW-DF2 single point on a slab, with a search for lower electronic states, 2 runs (96 atoms): 53 to 339 s each on 16 vCPUs (AMD EPYC, Intel Xeon).", "r²SCAN+rVV10 single point on a slab, with a search for lower electronic states (96 atoms): 141 s on 16 vCPUs (AMD EPYC).", "optB88-vdW single point on a slab, with a search for lower electronic states (96 atoms): 53 s on 16 vCPUs (AMD EPYC).", "RPBE single point on a slab, with a search for lower electronic states (96 atoms): 125 s on 16 vCPUs (Intel Xeon).", "rev-vdW-DF2 single point on a slab, with a search for lower electronic states (105 atoms): 288 s on 32 vCPUs (AMD EPYC).", "rev-vdW-DF2 force constants of an adsorbate by finite differences in the DFT code, 2 runs (105 atoms): 658 to 890 s each on 16 vCPUs (AMD EPYC).", "r²SCAN+rVV10 single point on a slab, with a search for lower electronic states (105 atoms): 277 s on 32 vCPUs (AMD EPYC).", "optB88-vdW single point on a slab, with a search for lower electronic states (105 atoms): 296 s on 32 vCPUs (AMD EPYC).", "RPBE single point on a slab, with a search for lower electronic states (105 atoms): 158 s on 32 vCPUs (AMD EPYC)."]}